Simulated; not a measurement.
{"formula": "Tb5Si3C", "space_group": "P6_3/mcm", "property": "plasma frequency and Fermi velocity", "method": {"name": "r²SCAN", "program": "Our DFT code and BoltzTraP2 26.3.1", "known_error": "In our tests on 28 metals, its plasma frequencies missed the measured ones by 13% in the median and were mostly too high, most of all in the magnets Fe and FeSn, at 1.7 and 2.6 times the measured."}, "notes": ["BoltzTraP2 interpolated the bands from 780 irreducible k-points. The sums over the Fermi surface are at 300 K, without spin–orbit coupling. The plasma frequency is Drude's, unscreened. All electrons are taken to have one mean free path λ, which isn't calculated. Correlations that make electrons heavier are left out.", "The remaining notes are on the crystal's structure and ground state.", "Tb is calculated as trivalent, with its 4f electrons held in the core, so their moment and levels are left out. Its PAW file is pslibrary's, regenerated with an added f projector that was set by agreement with VASP."], "structure": {"cell": {"a": 8.475, "c": 6.494}, "sites": [["Tb", "4d", "1/3", "2/3", 0], ["Tb", "6g", 0.2219, 0, 0.25], ["Si", "6g", 0.589, 0, 0.25], ["C", "2b", 0, 0, 0]], "relaxed_in": "r²SCAN", "starting_structure": "a calculated one from the Materials Project"}, "values": {"plasma_frequency_eV": 1.92, "rms_fermi_velocity_1e5_m_per_s": 2.01, "resistivity_times_mean_free_path_1e-16_ohm_m2": 30.0, "lowest_plasma_frequency_eV": 1.15, "highest_plasma_frequency_eV": 2.9, "resistivity_times_mean_free_path_along_best_axis_1e-16_ohm_m2": 14.7, "resistivity_times_mean_free_path_along_worst_axis_1e-16_ohm_m2": 62.3}, "ground_state": {"method": "r²SCAN", "program": "our DFT code", "energy_above_hull_meV_per_atom": 51, "magnetic_order_without_4f_moments": "none"}, "notes_on_the_results": {"notes": ["The plasma frequency is 1.15 eV in the ab plane and 2.90 along c, with a root mean square of 1.92. On their own k-mesh, these sums have 0.78 states per eV and atom at the Fermi level.", "The resistivity times λ is 62.3 × 10⁻¹⁶ Ω m² in the ab plane and 14.7 along c, with a harmonic mean of 30.0."]}, "run_times": {"this_property": ["Our DFT code, r²SCAN single point with band energies, 9 runs (18 atoms, 150 k-points): from 10 s (bands at 28 k-points) to 32 s (bands at 780 k-points) on 16 vCPUs (AMD EPYC), summing to 3.5 min.", "BoltzTraP2, band interpolation and Boltzmann transport, 5 runs (18 atoms): from 4 s (8 bands, 28 irreducible k-points) to 11 s (9 bands, 780 irreducible k-points) on 4 vCPUs, summing to 27 s.", "Together these used 57 vCPU-minutes."]}}